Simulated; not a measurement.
{"material": "amorphous Si₈₁Ca₁₉ oxynitride with 14% N", "nominal_atomic_percent": {"Ca": 7.06, "N": 8.8, "O": 54.05, "Si": 30.09}, "how_its_cells_were_made": "The learned potential PET-MAD-S 1.6 cooled 6 melts of about 99 atoms (starting temperature 4100 to 4400 K) at 91 to 98 K/ps, with its pressure corrected to DFT's, to 45% of their starting temperature, and then to 300 K in a few ps. VASP, in r²SCAN+rVV10 without spin, then relaxed each glass's atoms and volume at 0 K. Springs kept the hot anions from pairing. So fast a quench leaves more disorder than a real glass has, and the composition may really crystallise or unmix.", "cell": "Number 1 of 6. One cell's values scatter about the glass's.", "atoms_in_the_cell": {"Ca": 7, "N": 8, "O": 53, "Si": 29}, "structure": {"method": "A learned potential's quench, last relaxed in r²SCAN+rVV10 by our DFT code.", "cubic_cell_side_angstrom": 10.995, "positions_angstrom": {"Ca": [[5.12, 8.05, 6.1], [7.97, 2.9, 7.97], [10.24, 5.29, 3.35], [5.13, 0.14, 6.83], [0.93, 7.53, 0.02], [3.49, 3.6, 7.65], [8.27, 8.5, 4.04]], "N": [[7.19, 7.66, 2.23], [0.35, 8.7, 9.08], [9.73, 0.56, 1.91], [1.09, 0.89, 2.09], [5.85, 8.17, 10.69], [10.8, 3.49, 10.14], [10.83, 3.39, 2.15], [6.78, 5.16, 0.95]], "O": [[7.61, 10.61, 3.33], [5.56, 1.22, 3.97], [7.18, 0.58, 7.39], [8.33, 7.21, 10.83], [7.4, 9.34, 8.93], [4.11, 4.44, 0.36], [6.03, 6.9, 8.31], [0.41, 9.27, 1.55], [7.15, 1.18, 1.35], [6.03, 2.76, 10.68], [8.54, 4.84, 9.66], [10.55, 1.71, 4.27], [4.97, 9.19, 8.03], [9.55, 6.12, 5.51], [10.27, 4.67, 7.59], [1.18, 1.93, 6.3], [3.17, 2.16, 3.38], [4.81, 3.57, 4.79], [3.6, 9.16, 0.61], [9.45, 2.23, 6.6], [2.4, 10.5, 6.1], [5.37, 3.24, 2.23], [5.38, 10.14, 2.21], [2.9, 8.2, 4.96], [2.6, 4.72, 9.18], [3.42, 1.41, 7.49], [2.96, 10.53, 3.55], [4.69, 6.85, 1.78], [9.71, 5.34, 0.98], [10.08, 7.62, 3.1], [0.64, 6.7, 7.12], [7.37, 7.62, 5.84], [10.78, 6.24, 9.54], [9.2, 7.41, 7.75], [5.63, 9.82, 4.91], [0.12, 10.91, 10.58], [8.06, 9.74, 0.79], [0.7, 9.41, 4.25], [7.74, 0.96, 9.78], [5.65, 4.07, 8.14], [1.44, 5.12, 0.63], [1.14, 0.2, 8.29], [3.51, 5.81, 4.14], [0.07, 4.03, 5.36], [7.6, 5.29, 6.99], [3.2, 6.81, 10.69], [3.57, 0.73, 1.27], [1.72, 7.44, 2.78], [6.08, 5.65, 3.68], [1.01, 6.11, 4.84], [5.07, 5.73, 6.2], [5.43, 0.09, 10.68], [9.57, 10.7, 8.42]], "Si": [[6.57, 1.25, 10.84], [7.37, 8.25, 0.67], [2.81, 5.14, 10.67], [6.03, 8.45, 8.99], [8.17, 0.01, 1.82], [4.36, 7.7, 0.43], [10.71, 2.45, 5.72], [10.75, 7.38, 8.32], [0.4, 8.44, 2.96], [5.97, 10.68, 3.62], [4.9, 5.18, 4.66], [10.74, 1.83, 2.67], [6.09, 5.46, 7.56], [8.41, 6.66, 6.56], [2.27, 6.83, 4.22], [5.59, 3.91, 0.76], [4.74, 2.54, 3.52], [8.31, 5.6, 0.11], [2.0, 0.78, 7.09], [4.51, 10.48, 0.89], [0.1, 10.86, 1.17], [7.97, 10.82, 8.56], [10.22, 4.71, 9.21], [10.99, 4.12, 0.66], [0.03, 10.32, 9.06], [2.65, 0.84, 2.59], [10.96, 5.48, 6.21], [2.23, 9.71, 4.73], [6.22, 6.34, 2.18]]}}, "density": {"method": "The volume that VASP's r²SCAN+rVV10 gave after the learned potential's quench.", "known_error": "It was 4% from the measured density (root mean square) in 45 oxide glasses and dense films.", "g_per_cm3": 2.57}, "thermal_conductivity": {"method": "Calculated by the harmonic theory of Allen and Feldman, in r²SCAN+rVV10 without spin, by our plane-wave PAW DFT code. That relaxed the cell's atoms again at its volume, to 0.003 eV/Å, and found its force constants by perturbation theory, at 500 eV and Γ. They were interpolated to 4×4×4 wavevectors, with the long-ranged forces of the Born charges. A mode's diffusivity sums its couplings to the others by the heat flux, and we gave that sum's delta function a Gaussian's standard deviation of 1.5 meV, which is four spacings of the lower half of the modes. The modes have Bose–Einstein statistics, and the structure is frozen at every temperature. Anharmonicity, the long free paths of sound waves, any electrons' heat and a film's interfaces are left out.", "known_error": "It usually reads low, and it failed its check on films. For about 55 bulk oxide glasses at room temperature, it gave a median 0.8 of the measured value, and 0.65 to 1.1 for eight in ten. About a quarter of those were measured as diffusivities, which we multiplied by our own heat capacities. For 19 oxide and nitride films the median was 0.8 too, but that range was 0.5 to 1.6, and it predicted the changes between one laboratory's films no better than assuming none. In–Zn and In–Ga–Zn oxides read 0.45 to 0.75, and no oxide of Hf or Zr could be checked. Other temperatures are nearly unchecked, and the cold values can be much lower still, as Si₃N₄'s was at 100 K.", "at_300_k_w_per_m_k": 0.867, "along_x_y_and_z_at_300_k_w_per_m_k": [0.843, 0.98, 0.78], "by_temperature_w_per_m_k": {"100 K": 0.415, "150 K": 0.59, "200 K": 0.713, "250 K": 0.801, "300 K": 0.867, "400 K": 0.957, "500 K": 1.01, "600 K": 1.05}}, "dielectric_response": {"method": "Perturbation theory in r²SCAN+rVV10 by our DFT code, on a shifted 2×2×2 mesh, with the ions' part from the harmonic modes at Γ. One soft mode can dominate that part in a cell.", "known_error": "These weren't themselves checked against measurements. In 356 oxide cells both constants were a median 2% above those of a method in VASP, whose static constant erred by about 25% against measured oxides. That one was 1.6 to 1.8 times too high for five of nine films with much La or Zr, and only 0.4 to 0.6 of the four highest measured constants, those of Nb₂O₅, SrTa₂O₆, LaLuO₃ and a bismuth borate.", "electronic_dielectric_constant": 2.56, "static_dielectric_constant": 6.46, "mean_born_charges_e": {"Ca": 2.36, "N": -2.04, "O": -1.74, "Si": 3.18}}, "run_times": ["r²SCAN+rVV10 relaxation, perturbation theory with a field and Allen–Feldman sums in our DFT code (97 atoms): 411 s on 16 vCPUs (AMD EPYC)."]}